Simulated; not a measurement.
{"formula": "AlVO4", "space_group": "C222_1", "property": "lattice thermal conductivity", "of": {"temperature_K": 300}, "method": {"name": "harmonic phonons by finite displacements in r²SCAN", "program": "Our DFT code for the forces and phonopy 4.13 for the interpolation, with our own scripts for the force constants and sums", "known_error": "In our tests of r²SCAN, 11 of 136 crystals with a measured structure had an imaginary mode, and in 7 crystals whose lowest mode was at 20i to 73i cm⁻¹, VASP's lay within 9 cm⁻¹ of it."}, "notes": ["The remaining notes are on the crystal's structure and ground state.", "In our tests on thirteen oxides of pentavalent V, the gap in r²SCAN was from 13% narrower than the measured one to 30% wider, and more often wider."], "caution": "Some of these results are doubtful; see the notes after them.", "structure": {"cell": {"a": 7.933, "b": 7.932, "c": 7.922}, "sites": [["Al", "4a", 0.2389, 0, 0], ["V", "4b", 0, 0.2611, 0.25], ["O", "8c", 0.1115, 0.1377, 0.1153], ["O", "8c", 0.1344, 0.3848, 0.3618]], "relaxed_in": "r²SCAN", "starting_structure": "a calculated one from the Alexandria database"}, "values": {"conductivity_W_per_m_K": null}, "ground_state": {"method": "r²SCAN", "program": "our DFT code", "energy_above_hull_meV_per_atom": 40, "magnetic_order": "none"}, "notes_on_the_results": {"notes": ["No conductivity was calculated, since the Boltzmann equation needs every phonon to be real.", "There are imaginary modes at 3 of the 6 wavevectors that were calculated. The lowest calculated mode is 22i cm⁻¹ at Γ. It has 100% of its kinetic energy on O. O moves furthest. So the crystal would probably distort at 0 K, unless zero-point motion prevents it. Heat can make such a structure stable, which harmonic phonons can't show.", "The remaining notes are on the crystal's structure and ground state.", "The crystal lies 40 meV per atom above another structure of this formula, one from the Materials Project in space group P-1."]}, "run_times": {"this_property": ["Our DFT code, r²SCAN single point, 85 runs: from 10 s to 49 s (both of those: 24 atoms, 16 k-points) on 4 vCPUs (AMD EPYC), summing to 38 min.", "Our DFT code, r²SCAN DFPT permittivity and Born charges with their ground state (12 atoms, 32 k-points, further k-points of its own for the field's response): 8 s on 16 vCPUs (AMD EPYC).", "phonopy, phonon spectrum and thermal properties from given force constants (12 atoms): 3 s on 4 vCPUs (AMD EPYC).", "phonopy, phonon density of states from given force constants (12 atoms): 2 s on 4 vCPUs (AMD EPYC).", "Together these used 2.6 vCPU-hours."]}}